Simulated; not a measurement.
{"formula": "OsP4", "space_group": "P-1", "property": "Mössbauer parameters", "of": {"nucleus": "189Os"}, "method": {"name": "r²SCAN", "program": "dft", "known_error": "These runs use's own PAW data, which differ from the ground state's."}, "notes": ["The parameters are for atoms at rest. Velocities are for the γ ray of 36.2 keV. The coupling is eQVzz, for the ground level's tabulated quadrupole moment Q of +860 mb (Stone, IAEA, INDC(NDS)-0833, 2021). A site's number counts its element's sites in the structure's order.", "The isomer shift is against a source of ¹⁸⁹Ir, from the density at the nucleus by a straight line that is fitted to the measured shifts of 5 sites. So few sites, none of them in an alloy, make the known error itself unsure, and three of them are complex ions, which we calculated in salts of our own choice. We haven't compared this nucleus's calculated couplings with measured ones.", "Spin–orbit coupling is left out, which can move the gradients at and beside Os. In our tests it moved some heavy elements' by next to nothing, and Bi's in Bi₂Se₃ by over half.", "The remaining notes are on the crystal's structure and ground state.", "The gap in r²SCAN is typically 20 to 30% too narrow, by our tests."], "structure": {"cell": {"a": 4.735, "b": 7.177, "c": 7.567, "alpha": 111.22, "beta": 90.36, "gamma": 100.45}, "sites": [["Os", "1a", 0, 0, 0], ["Os", "2i", 0.0594, 0.6281, 0.3284], ["P", "2i", 0.1788, 0.1615, 0.7849], ["P", "2i", 0.2057, 0.7037, 0.8767], ["P", "2i", 0.2724, 0.4271, 0.4509], ["P", "2i", 0.3412, 0.9138, 0.5611], ["P", "2i", 0.3915, 0.1701, 0.2311], ["P", "2i", 0.4008, 0.6334, 0.1007]], "relaxed_in": "r²SCAN", "starting_structure": "a calculated one from the Materials Project"}, "values": {"sites": {"Os1": {"isomer_shift_mm_per_s": 0.29, "quadrupole_coupling_mm_per_s": 10.98, "Vzz_1e21_V_per_m2": 15.4, "asymmetry": 0.29, "Vzz_axis": "towards a neighbouring P"}, "Os2": {"isomer_shift_mm_per_s": 0.26, "quadrupole_coupling_mm_per_s": -8.76, "Vzz_1e21_V_per_m2": -12.3, "asymmetry": 0.63, "Vzz_axis": "at 12° to its shortest bond (to P)"}}, "mean_isomer_shift_mm_per_s": 0.27}, "ground_state": {"method": "r²SCAN", "program": "dft", "energy_above_hull_meV_per_atom": 0, "magnetic_order": "none"}, "notes_on_the_results": {"notes": ["By Löwdin's projections in the DFT code, Os1's d orbitals hold 7.26 electrons, and dxy + dx²−y² − (dxz + dyz)/2 − dz² is +0.07, with z along the axis of Vzz; Os2's d orbitals hold 7.26 electrons, and dxy + dx²−y² − (dxz + dyz)/2 − dz² is −0.04, with z along the axis of Vzz. These counts move charge from anions to cations, so they compare only between sites with like neighbours, and to about 0.03 electron. A positive imbalance makes Vzz more positive, but uneven p orbitals, which aren't counted, often outweigh it."]}, "run_times": {"this_property": ["r²SCAN single point with electric field gradients (15 atoms, 180 k-points): 32 s on 4 vCPUs (Intel Xeon).", "r²SCAN single point (15 atoms, 180 k-points): 11 s on 16 vCPUs (AMD EPYC).", "Together these used 5.1 vCPU-minutes."]}}